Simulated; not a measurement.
{"formula": "Sm3Au3Bi4", "space_group": "I-43d", "property": "point defect", "of": {"defect": "Mn on Sm's site"}, "method": {"name": "r²SCAN+rVV10 supercell at one k-point, searched from several starting structures in PBEsol, corrected for its size, and set against HSE06's band edges", "program": "VASP 6.6.1, with our DFT code for the band edges and the permittivity, and pydefect 0.10.1 for the correction", "known_error": "Twenty-nine levels of Ti to Cu, nearly all in tetrahedral semiconductors, were 0.2 eV from measured ones on average, but both in gaps of over 3.5 eV were 0.8 too high; formation energies were 0.5 eV off for Schottky and Frenkel pairs, nearly all in halides, and a like calculation of neutral oxygen vacancies was 0.8 eV off."}, "notes": ["Charges from +4 to −4 were calculated, in a supercell of 60 atoms whose images lie 10.1 Å apart. There, at one mean-value k-point, away from Γ, VASP relaxed 56 defect structures with PBEsol, and then, with r²SCAN+rVV10, the best at each charge that the defect held. A relaxation stops, often at its first step in the second functional, once it is predicted to gain under 4 meV more in the first or 8 meV in the second, and that gain is counted. One that runs out of steps may have up to 50 meV left. The size correction (after Kumagai and Oba) uses a static permittivity of 36.", "Only the nearest neighbours are listed, so longer bonds may be left out.", "The remaining notes are on the crystal's structure and ground state.", "Sm is calculated as trivalent, with its 4f electrons held in the core, so their moment and levels are left out. Its PAW file is pslibrary's, regenerated with an added f projector that was set by agreement with VASP.", "Sm's empty 4f level may really lie below the conduction band, and narrow the gap.", "Without spin–orbit coupling, the gap in r²SCAN+rVV10 of a compound of Pb, Bi or Po can be far wider than the real one, as it is in PbTe and Bi₂Te₃."], "caution": "Some of these results are doubtful; see the notes after them.", "values": {"stable_charges": null, "transition_levels": null, "formation_energy_with_fermi_level_at_valence_band_top_eV": null, "formation_energy_with_fermi_level_in_mid_gap_eV": null}, "structure": {"cell": {"a": 10.136}, "sites": [["Sm", "12a", 0.375, 0, 0.25], ["Au", "12b", 0.875, 0, 0.25], ["Bi", "16c", 0.0896, 0.0896, 0.0896]], "relaxed_in": "r²SCAN+rVV10", "starting_structure": "a calculated one from the Materials Project"}, "ground_state": {"method": "r²SCAN+rVV10", "program": "our DFT code", "energy_above_hull_meV_per_atom": 0, "magnetic_order_without_4f_moments": "none"}, "notes_on_the_results": {"notes": ["The band edges are HSE06's, by our DFT code, 0.8 eV apart. Aligned by the mean electrostatic potential, HSE06's valence-band top lies 0.11 eV below r²SCAN+rVV10's, and its conduction-band bottom 0.07 eV above r²SCAN+rVV10's, whose gap is 0.59 eV with the supercell's settings. Spin–orbit coupling is left out, and may narrow that gap by up to about 1 eV. The 4f electrons of Sm are held in the core, so any band edge, level or trapping that they would bring is left out. Unless it is said below, a deep level stays put while those edges move, so its depth changes by that edge's shift.", "The defect's levels aren't settled, since at a charge of −2 and −3 a run didn't finish or didn't settle.", "The study goes on without counting those runs of the defect, so none of the numbers below is settled. That leaves no calculated state at a charge of −2 and −3, though one there may be stable. It may lie far lower, so any formation energy below may be far too high, and any charge beyond those that were calculated is a guess. As the Fermi level rises through the gap, the defect's charge goes from 0 to −1. (0/−1) isn't settled: at a charge of 0, a further hole may well be held like the one before it, but this method can't show by how much. It isn't known whether the defect can turn positive.", "At a charge of −1, with five unpaired electrons and 95% of the atoms' spin on one Mn, it has 3 Au at 2.82 to 2.87 Å and 5 Bi at 3.11 to 3.62 Å, where Sm had 4 Au at 3.10 Å and 8 Bi at 3.44 to 3.58 Å (of which 1 Au is now 3.46 Å away and 3 Bi are now 3.75 to 3.79 Å away), and lies 0.4 Å off the site.", "Formation energy, not settled: 1.30 eV with the Fermi level in mid-gap (1.68 eV or less at the valence-band top and 0.92 eV at the conduction-band bottom), under the conditions of growth that favour the defect most, with chemical potentials, counted from the elements at 0 K, of −0.36 eV for Mn and −2.47 eV for Sm, in equilibrium with elemental Bi and solid MnAu from the Materials Project.", "At a charge of −2 at least one starting structure didn't settle, or rearranged the whole cell, and is left out. Where Mn has a partly filled d or f shell, its levels are less sure, since r²SCAN misplaces such a shell.", "These further numbers aren't settled. States at a charge of +3 and 0 aren't counted, since some of the charge is in a band. If they are counted, then by r²SCAN+rVV10's own states, at +4, +3, +2, 0, −1 and −4, (0/−1) lies 1.01 eV inside the valence band, and (+3/−1) lies 0.02 eV above the valence-band top. A carrier in a wide orbital is counted from its band edge there, and moves with it from r²SCAN to HSE06. The energy of so spread an electron depends on the cell. At its one k-point, the perfect crystal's lowest empty level lies 0.43 eV above the conduction-band bottom. The energy of so spread a hole depends on the cell. At its one k-point, the perfect crystal's highest filled level lies 0.12 eV below the valence-band top.", "The remaining notes are on the crystal's structure and ground state.", "A further run in VASP shows that spin–orbit coupling may open, close or invert a gap in the ground state."]}, "run_times": {"this_property": ["Our DFT code, r²SCAN single point, 2 runs (20 atoms): 16 s (3×3×3 k-mesh) and 39 s (5×5×5 k-mesh) on 4 vCPUs (Intel Xeon).", "Our DFT code, r²SCAN single point with band energies, 2 runs (20 atoms, 4×4×4 k-mesh): 16 s (bands at 20 k-points) and 30 s (bands at 19 k-points) on 16 vCPUs (Intel Xeon).", "Our DFT code, r²SCAN single point with band energies (20 atoms, 32 k-points, bands at 4 k-points): 34 s on 4 vCPUs (Intel Xeon).", "Our DFT code, HSE06 single point with band energies (20 atoms, 3×3×3 k-mesh, bands at 1 k-point): 1.7 min on 16 vCPUs (AMD EPYC).", "Our DFT code, r²SCAN DFPT Γ-point phonons, permittivity and Born charges with their ground state (20 atoms, 5×5×5 k-mesh, 10×10×10 k-mesh for the field's response in a reduced basis): 19 min on 32 vCPUs (Intel Xeon).", "pydefect, finite-size charge corrections, 59 runs: 2 to 6 s each on 4 vCPUs, summing to 2.4 min.", "Its runs, timed or not, include those on the perfect crystal, and any on an element, but not those behind its hull of competing phases."]}}